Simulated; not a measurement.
{"formula": "Ba8Ga2Sn", "space_group": "C2/m", "property": "relaxed structure and formation energy", "method": {"name": "r²SCAN", "program": "dft", "known_error": "On alloys and other crystals with few anions or none in our tests, it missed measured formation enthalpies by 0.05 eV per atom and volumes by 1.5% on average. Its competing phases and elements may have used any of our builds. Put on one zero, their energies agreed within 0.13 meV per atom in nine of ten, but about one magnetic run in fifty ended in another state."}, "notes": ["A learned potential took the relaxation's first steps, and DFT finished it. No distortion of lower symmetry was looked for, except any that an order of spins or orbitals brings, so the crystal may be unstable against one.", "The values with spin–orbit coupling rest on a further run, with no atom moved and the spins started along c. All the others leave it out.", "The hull is built from a list of measured and predicted phases of these elements, in the same method. Most of those were relaxed by a learned potential and then loosely by DFT, which in a few left the potential's cell as it was.", "The states at the Fermi level are averaged over about 0.1 eV.", "A label such as Ba1 counts that element's sites, in the structure's order.", "The formation energy is relative to bcc Ba, α-Ga and grey Sn.", "Our list of phases has no other structure of this formula, so none was compared.", "r²SCAN puts grey tin, the reference for Sn, about 0.1 eV per atom too far below white tin, the metal (against the real difference in Mehl et al., arXiv:2010.07168). So a metal's formation energy can be about 0.1 eV too high for each Sn atom, as our fit to measured intermetallics also finds, with a wide scatter. That changes its energy above the hull only where elemental Sn is a competing phase."], "caution": "Some of these results are doubtful; see the notes after them.", "structure": {"cell": {"a": 20.886, "b": 5.889, "c": 8.451, "beta": 110.37}, "sites": [["Ba", "4i", 0.0987, 0, 0.4494], ["Ba", "4i", 0.1721, 0, 0.962], ["Ba", "4i", 0.3018, 0, 0.6882], ["Ba", "4i", 0.4673, 0, 0.2137], ["Ga", "4i", 0.317, 0, 0.3081], ["Sn", "2a", 0, 0, 0]], "relaxed_in": "r²SCAN", "before_relaxation": {"source": "a calculated one from the Alexandria database", "space_group": "C2/m", "cell": {"a": 20.96, "b": 5.924, "c": 8.492, "beta": 110.56}, "sites": [["Ba", "4i", 0.0975, 0, 0.4503], ["Ba", "4i", 0.1722, 0, 0.9625], ["Ba", "4i", 0.3022, 0, 0.6876], ["Ba", "4i", 0.4675, 0, 0.2127], ["Ga", "4i", 0.3178, 0, 0.3082], ["Sn", "2a", 0, 0, 0]]}}, "values": {"formation_energy_eV_per_atom": -0.361, "energy_above_hull_meV_per_atom": 31, "cohesive_energy_eV_per_atom": 2.65, "band_gap_eV": 0.0, "states_at_fermi_level_per_eV_per_atom": 0.43, "unenhanced_sommerfeld_coefficient_mJ_per_K2_per_mol_of_atoms": 1.01, "density_g_per_cm3": 4.62, "volume_Å3_per_atom": 44.29, "magnetic_order": "ferromagnetic", "kind_of_order_is_decided_in_this_method": false, "net_moment_μB_per_formula_unit": 1.94, "formation_energy_with_spin_orbit_eV_per_atom": -0.361, "band_gap_with_spin_orbit_eV": 0.0, "states_at_fermi_level_with_spin_orbit_per_eV_per_atom": 0.43, "dimensions_of_bonding": 3, "is_polar": false, "nearest_neighbours_Å": {"Ba–Ga": 3.34, "Ba–Sn": 3.64}, "neighbours": {"Ba1": "1 Sn at 3.64 Å, 2 Ga at 3.67 Å and 9 Ba at 4.00 to 4.63 Å", "Ba2": "3 Ga (1 at 3.40 and 2 at 3.78 Å), 1 Sn at 3.72 Å and 8 Ba at 4.04 to 4.27 Å", "Ba3": "3 Ga (1 at 3.34 and 2 at 3.86 Å) and 6 Ba at 4.00 to 4.13 Å", "Ba4": "1 Ga at 3.50 Å, 2 Sn at 3.64 Å and 10 Ba at 4.04 to 4.63 Å", "Ga": "9 Ba at 3.34 to 3.86 Å", "Sn": "8 Ba (6 at 3.64 and 2 at 3.72 Å) [cube]"}, "lowest_mixture_of_other_formulas": [{"formula": "Ba8Ga7", "space_group": "P2_13", "share_of_atoms": 0.39, "formation_energy_eV_per_atom": -0.468, "structure_is_from": "the Materials Project"}, {"formula": "Ba", "share_of_atoms": 0.338}, {"formula": "Ba2Sn", "space_group": "Pnma", "share_of_atoms": 0.273, "formation_energy_eV_per_atom": -0.769, "structure_is_from": "the Materials Project"}], "energy_above_that_mixture_meV_per_atom": 31}, "notes_on_the_results": {"notes": ["A rougher run with slight opposed spins ended close enough in energy to parallel spins that those may not be the lowest, so the kind of order isn't decided.", "DFT often gives a metal weak moments that the real one lacks, so this one's may not be real."]}, "run_times": {"relaxation_and_ground_state": ["The learned potential PET-MAD, first guess at the structure, which DFT may not use (11 atoms): 12 s on 4 vCPUs (Intel Xeon).", "r²SCAN single point, 2 runs (11 atoms): 23 s (96 k-points, light settings) and 30 s (24 k-points, spin-polarised) on 4 vCPUs (AMD EPYC).", "r²SCAN single point, 9 runs (spin-polarised, light settings): from 13 s (11 atoms, 96 k-points) to 73 s (22 atoms, 60 k-points) on 16 vCPUs (AMD EPYC), summing to 4.8 min.", "r²SCAN relaxation, 4 runs (11 atoms): from 17 s (200 k-points, 2 steps) to 47 s (100 k-points, spin-polarised, 6 steps) on 16 vCPUs (AMD EPYC), summing to 2.3 min.", "r²SCAN single point with band energies, 2 runs (11 atoms, 200 k-points, spin-polarised): 44 s (bands at 50 k-points) and 59 s (bands at 156 k-points) on 16 vCPUs (AMD EPYC).", "r²SCAN single point with density of states (11 atoms, 48 k-points, 384-point k-mesh for the density of states, spin-polarised): 37 s on 16 vCPUs (AMD EPYC).", "r²SCAN+SOC single point with density of states (11 atoms, 48 k-points, 384-point k-mesh for the density of states): 1.9 min on 16 vCPUs (AMD EPYC).", "Together these used 3.1 vCPU-hours."]}}